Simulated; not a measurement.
{"formula": "RbBa2P5O15", "space_group": "Pc", "property": "an insulator's quasiparticle gap, as photoemission measures it", "method": {"name": "G₀W₀, starting from the crystal as relaxed in r²SCAN", "program": "dft", "settings": {"start": "PBE"}, "as_run": ["G₀W₀ from PBE, by the DFT code, on the structure that r²SCAN relaxed in the DFT code, with the screening's full dependence on frequency and without spin–orbit coupling or phonons."], "by_quantity": ["band gap, least direct gap: G₀W₀ from PBE"], "in_general": "One step of many-body perturbation theory corrects a starting functional's band edges for screened exchange and correlation. Excitons, phonons and spin–orbit coupling, which usually lower absorption edges, are left out. Started from r²SCAN it averaged 0.1 eV above 24 simple solids' measured gaps, and started from HSE06 0.3, scattering by 0.2. From r²SCAN, shallow filled d levels left gaps too narrow, by 1.4 eV in CuCl and 0.5 in ZnO, probably partly because our basis is incomplete. The DFT code calculates the quasiparticle levels. Our own scripts extrapolate them in plane waves and k-points, interpolate the corrections onto the crystal's denser bands, and for heavy atoms may estimate spin–orbit coupling from its effect in r²SCAN.", "caveats": ["One step of GW depends on its start. From PBE it usually leaves gaps too narrow, most with shallow filled d levels, or where it more than doubles PBE's gap."]}, "notes": ["G₀W₀ from PBE, by the DFT code, on the structure that r²SCAN relaxed in the DFT code, with the screening's full dependence on frequency and without spin–orbit coupling or phonons."], "values": {"band_gap_by_G₀W₀_from_PBE_in_eV": 8.52, "least_direct_gap_by_G₀W₀_from_PBE_in_eV": 8.53, "excess_of_the_least_direct_gap_over_the_band_gap_by_G₀W₀_from_PBE_in_eV": 0}, "structure": {"cell": {"a": 8.716, "b": 7.334, "c": 13.935, "beta": 128.48}, "sites": [["Rb", "2a", 0, 0.1412, 0.0004], ["Ba", "2a", 0.1829, 0.3402, 0.3788], ["Ba", "2a", 0.5922, 0.3707, 0.2904], ["P", "2a", 0.0921, 0.3933, 0.6082], ["P", "2a", 0.3924, 0.158, 0.985], ["P", "2a", 0.4161, 0.152, 0.7836], ["P", "2a", 0.7601, 0.3456, 0.6195], ["P", "2a", 0.8058, 0.0494, 0.1866], ["O", "2a", 0.1987, 0.455, 0.1986], ["O", "2a", 0.2353, 0.2242, 0.646], ["O", "2a", 0.2953, 0.013, 0.4789], ["O", "2a", 0.3289, 0.2117, 0.8533], ["O", "2a", 0.361, 0.3239, 0.0338], ["O", "2a", 0.4242, 0.049, 0.2773], ["O", "2a", 0.5777, 0.3591, 0.4899], ["O", "2a", 0.5896, 0.2674, 0.8291], ["O", "2a", 0.621, 0.1231, 0.0555], ["O", "2a", 0.7587, 0.1634, 0.6816], ["O", "2a", 0.8112, 0.1244, 0.2882], ["O", "2a", 0.8167, 0.4961, 0.7075], ["O", "2a", 0.9364, 0.2987, 0.616], ["O", "2a", 0.979, 0.0825, 0.1922], ["O", "2a", 0.9947, 0.435, 0.4769]], "relaxed_in": "r²SCAN", "starting_structure": "a measured one from the Crystallography Open Database"}, "notes_on_the_results": {"notes": ["Band gap by G₀W₀: 8.52 eV, direct, at Γ. Other k-points, in another valley or along a flat band, lie so near an edge in energy that whether the gap is direct is too close to tell. Taken at face value, the valence band is about as high at the zone-boundary point k = (0, 0.5, 0) as at Γ. In r²SCAN the valence-band top is at the zone-boundary point k = (0.5, 0.5, 0), where G₀W₀'s band is too near its own top to tell which is higher. Here k is in the reciprocal axes of the conventional cell.", "In PBE, G₀W₀'s two edge states lie 5.43 eV apart. With bare exact exchange in place of PBE's exchange and correlation they would lie 15.7 eV apart, so screening takes back 7.2 eV. The quasiparticles' weights Z are 0.80 at the top and 0.86 at the bottom.", "Convergence: 8 k-points, with the screening and the empty bands cut off at 100 eV, give an unconverged 7.93 eV. Extrapolating the mesh, from 4 and 8 points, changes that by −0.01 eV. Extrapolating the basis, by runs with harder PAW files and cutoffs of up to 260 eV on a coarser mesh, and by a remainder that is fitted to higher cutoffs in small cells, changes it by +0.60 eV. The numerical error is about ±0.09 eV, mostly from the basis.", "Spin–orbit coupling changes r²SCAN's gap by under 0.02 eV."], "on_the_method": {"caveats": ["The numerical error is about ±0.09 eV, mostly from the basis."], "uncertainty_of_the_calculation": {"band gap": "0.09 eV"}}}, "run_times": {"this_calculation": ["G₀W₀@PBE quasiparticle energies with their ground state, 2 runs (46 atoms): 6.1 min (4 k-points, 1,727 bands, 100 eV screening cutoff) and 12 min (2 k-points, 1,848 bands, 105 eV screening cutoff) on 16 vCPUs.", "G₀W₀@PBE quasiparticle energies with their ground state, 3 runs (46 atoms): from 10 min (2 k-points, 3,500 bands, 165 eV screening cutoff) to 48 min (2 k-points, 6,782 bands, 260 eV screening cutoff) on 60 vCPUs (AMD EPYC), summing to 69 min.", "G₀W₀@PBE quasiparticle energies with their ground state (46 atoms, 2 k-points, 1,727 bands, 100 eV screening cutoff): 40 min on 4 vCPUs (Intel Xeon).", "r²SCAN single point with band energies (46 atoms, 18 k-points, bands at 1 k-point): 11 s on 16 vCPUs (AMD EPYC).", "r²SCAN+SOC single point with band energies (46 atoms, 18 k-points, with a search for the band edges over many further k-points): 59 s on 16 vCPUs (AMD EPYC).", "Together these used 77 vCPU-hours."]}}